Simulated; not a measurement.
{"formula": "NiPd5P", "space_group": "P4/mmm", "property": "altermagnetism and spin splitting", "method": {"name": "r²SCAN", "program": "dft", "known_error": "Its classing of a given order agreed with a second analysis for all 137 antiferromagnets in our tests, so it is as sure as the calculated order and structure."}, "notes": ["In the calculated order, spins are opposed in half of the Ni–Ni pairs at 3.89 Å and in all at 5.50 Å. The real crystal's pattern can be another.", "The remaining notes are on the crystal's structure and ground state.", "r²SCAN can give a metal moments that are too large, or that the real one lacks, and can choose the wrong order."], "caution": "The crystal's structure or ground state is in some doubt; see the notes after the results.", "structure": {"cell": {"a": 3.889, "c": 6.742}, "sites": [["Ni", "1a", 0, 0, 0], ["Pd", "1c", 0.5, 0.5, 0], ["Pd", "4i", 0, 0.5, 0.2902], ["P", "1d", 0.5, 0.5, 0.5]], "relaxed_in": "r²SCAN", "starting_structure": "a calculated one from the Open Quantum Materials Database"}, "values": {"is_altermagnet": false, "largest_spin_moment_within_a_sphere_μB": 1.36}, "ground_state": {"method": "r²SCAN", "program": "dft", "energy_above_hull_meV_per_atom": 44, "magnetic_order": "antiferromagnetic"}, "notes_on_the_results": {"notes": ["It isn't an altermagnet, since a translation takes one spin's atoms to the other's, which makes the two spins' bands the same at every k-point. None of the orders that were searched is one.", "The remaining notes are on the crystal's structure and ground state.", "In its magnetic order, a distortion strains the crystal by up to 0.8% and shifts atoms by up to 0.01 Å, which is averaged out in the structure that is given."]}}